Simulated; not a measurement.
{"material": "amorphous Ga₀.₆Pr₀.₄O₀.₉₁N₀.₃₉ on GaN", "family": "amorphous insulators on GaN and silicon carbide", "design": {"channel": "GaN", "host": "Ga", "guest": "Pr", "share": 0.4, "nitrogen": 0.3}, "what": "one cell of amorphous Ga₀.₆Pr₀.₄O₀.₉₁N₀.₃₉", "formula": "Ga30Pr20N20O45", "method": "Quenched from the melt with the learned potential PET-MAD, which also gave the vibrations, and relaxed with its cell in r²SCAN (our DFT code). The gap with vibrations is from one snapshot, so its difference from the gap at rest is noisy. A gap is at Γ. It passes over one filled level for every 20 anions, and up to as many empty ones that are spread over fewer than ten atoms. The optical permittivity is from r²SCAN in VASP.", "check_against_measurements": {"summary": "Barriers for holes were compared with 18 photoemission values from three groups, mostly of simple oxides on GaN. A change of insulator within one group's values was 0.63 eV off, against 1.03 eV for predicting no change, but among the metal oxides alone it was hardly better than predicting no change. Barriers for electrons failed the same check (1.6 eV off, no better than no change), and oxynitrides, the interface's own dipole and the other properties are unchecked.", "properties": {"barrier for holes": {"bar": "missed, with an error in a change of 0.63 eV, where 0.5 was allowed and predicting no change gives 1.03", "least_change_taken_as_resolved": "0.65 eV"}}, "failed": {"barrier for electrons": "an error in a change of 1.63 eV, against a bar of 0.50 and 1.60 for predicting no change"}}, "known_limit": "Against 12 measured cases on GaN and SiC, ten of this method's conduction edges were within about 0.8 eV, as often high as low. MgO's was about 3 eV too low, and that of an oxide of Al and Ti 1.5 eV too high. So a change in the barrier for electrons between insulators was no better than predicting none. Where our DFT code holds a lanthanide's 4f shell in the core, it uses pslibrary's PAW files with an added f projector. That projector was set by agreement with VASP, so a repeat in VASP isn't wholly independent.", "caveats": ["The learned potential treated Pr as La. DFT has Pr with its 4f shell in the core, so the edges leave out any 4f levels.", "By our own rule, a cell is partly crystallised if its cations' strongest Bragg peak is over half a perfect crystal's. Glassy ones have 0.15 to 0.4 of it, and some lie between.", "The hybrid's gaps of these glasses can miss those of real films by about 2 eV either way. Silica's is 9.9 eV against a measured 8.9 (Afanas'ev and Stesmans, 2000), and MgO's barriers on GaN are 2.3 eV for holes and 0.1 for electrons, against a measured 1.2 and 2.8 (Supardan and colleagues, 2019)."], "quench_ps": 13.8, "partly_crystallised": false, "density_g_cm3": 5.624, "optical_permittivity_zz": 4.302, "gap_ev": {"r2scan": 2.341, "hse06": 3.188, "dielectric_dependent_pbe0": 3.772, "dielectric_dependent_pbe0_with_vibrations": 3.607}, "cations": {"Ga": {"anions_around": 3.9, "median_bond_angstrom": 1.893}, "Pr": {"anions_around": 6.7, "median_bond_angstrom": 2.486}}, "largest_force_left_ev_angstrom": 0.037, "structure_from_learned_potential": {"lattice_angstrom": [[12.125, 0.0, 0.0], [0.0, 12.125, 0.0], [0.0, 0.0, 12.125]], "sites_fractional": [["O", 0.3001, 0.6258, 0.1992], ["O", 0.4966, 0.7971, 0.5236], ["O", 0.6437, 0.2159, 0.5337], ["N", 0.8154, 0.3964, 0.6651], ["Ga", 0.5381, 0.9422, 0.4992], ["O", 0.8196, 0.7874, 0.7719], ["O", 0.2994, 0.7954, 0.3791], ["Ga", 0.7946, 0.0103, 0.5098], ["Pr", 0.6966, 0.1445, 0.9763], ["Ga", 0.9554, 0.3509, 0.3917], ["N", 0.079, 0.7855, 0.4816], ["Ga", 0.2735, 0.3063, 0.7032], ["Ga", 0.7068, 0.2849, 0.6515], ["Pr", 0.4831, 0.965, 0.1573], ["Ga", 0.0112, 0.7668, 0.3466], ["O", 0.4791, 0.7782, 0.2118], ["Ga", 0.9867, 0.3974, 0.6431], ["Pr", 0.9382, 0.7096, 0.6332], ["Ga", 0.3752, 0.8612, 0.8558], ["Ga", 0.7606, 0.7869, 0.4098], ["O", 0.4312, 0.0388, 0.4395], ["N", 0.6933, 0.8812, 0.1452], ["O", 0.8344, 0.1275, 0.4212], ["O", 0.8319, 0.5039, 0.1231], ["Ga", 0.5458, 0.2988, 0.806], ["Ga", 0.4109, 0.498, 0.5663], ["O", 0.8862, 0.1447, 0.0133], ["N", 0.8651, 0.0118, 0.2288], ["O", 0.9793, 0.2467, 0.2782], ["N", 0.4929, 0.7762, 0.7975], ["O", 0.671, 0.3173, 0.144], ["Ga", 0.8562, 0.3569, 0.8116], ["O", 0.6018, 0.6652, 0.0545], ["Pr", 0.4542, 0.2026, 0.5608], ["Pr", 0.6837, 0.242, 0.3539], ["O", 0.3243, 0.2936, 0.0342], ["Pr", 0.6581, 0.5466, 0.6185], ["Ga", 0.1047, 0.305, 0.8958], ["N", 0.3317, 0.1, 0.1946], ["O", 0.0939, 0.7215, 0.2281], ["O", 0.5252, 0.3639, 0.9426], ["N", 0.6615, 0.1987, 0.7822], ["O", 0.6149, 0.0977, 0.2355], ["N", 0.0034, 0.3483, 0.7925], ["Ga", 0.2429, 0.7632, 0.2448], ["Pr", 0.2017, 0.4299, 0.4321], ["O", 0.4696, 0.248, 0.3551], ["Pr", 0.8998, 0.948, 0.8103], ["N", 0.2677, 0.7598, 0.6494], ["N", 0.0805, 0.0643, 0.1775], ["Pr", 0.1216, 0.5315, 0.1563], ["Pr", 0.6656, 0.7931, 0.8947], ["Ga", 0.1679, 0.0761, 0.7456], ["Pr", 0.3434, 0.1053, 0.9366], ["O", 0.2281, 0.4076, 0.2489], ["Pr", 0.1863, 0.5976, 0.7997], ["O", 0.4468, 0.9134, 0.9811], ["O", 0.8909, 0.8904, 0.5153], ["N", 0.0431, 0.3213, 0.5157], ["O", 0.0584, 0.0633, 0.4444], ["Ga", 0.2129, 0.9934, 0.1768], ["Ga", 0.9593, 0.0942, 0.3228], ["O", 0.2995, 0.5928, 0.4764], ["Ga", 0.8526, 0.8582, 0.1595], ["O", 0.5127, 0.1311, 0.0271], ["O", 0.3902, 0.5403, 0.9135], ["N", 0.2631, 0.8607, 0.1262], ["O", 0.8078, 0.3863, 0.3832], ["N", 0.2202, 0.1742, 0.6411], ["N", 0.2621, 0.9628, 0.8172], ["O", 0.0691, 0.7622, 0.7968], ["Pr", 0.6709, 0.487, 0.0091], ["O", 0.5733, 0.3774, 0.6782], ["Ga", 0.3661, 0.3859, 0.9213], ["Ga", 0.7156, 0.9879, 0.2689], ["Ga", 0.6563, 0.0517, 0.7258], ["Pr", 0.887, 0.319, 0.1087], ["N", 0.6818, 0.9287, 0.4215], ["O", 0.6595, 0.6824, 0.3154], ["Ga", 0.177, 0.8577, 0.7292], ["Pr", 0.1076, 0.7966, 0.9978], ["O", 0.2328, 0.2129, 0.3937], ["Ga", 0.2281, 0.7371, 0.5022], ["O", 0.2785, 0.7469, 0.9015], ["Ga", 0.4252, 0.7494, 0.6529], ["O", 0.7861, 0.6686, 0.508], ["O", 0.0718, 0.3458, 0.0423], ["O", 0.7813, 0.3432, 0.938], ["Ga", 0.6276, 0.7487, 0.1814], ["Pr", 0.1765, 0.2412, 0.1808], ["O", 0.0102, 0.4856, 0.3258], ["Ga", 0.132, 0.1868, 0.5122], ["O", 0.6426, 0.5863, 0.8354], ["N", 0.3316, 0.3703, 0.577], ["Pr", 0.4587, 0.668, 0.373], ["O", 0.2317, 0.3891, 0.8323], ["O", 0.5414, 0.0178, 0.6347], ["Pr", 0.4844, 0.2675, 0.1524], ["O", 0.0386, 0.5454, 0.6469], ["Ga", 0.4912, 0.6105, 0.8157], ["O", 0.7008, 0.9815, 0.8593], ["O", 0.397, 0.2523, 0.7988], ["O", 0.5348, 0.5132, 0.4707], ["Ga", 0.0389, 0.9366, 0.531], ["Ga", 0.3599, 0.1364, 0.344], ["Ga", 0.9535, 0.0314, 0.0923], ["N", 0.9295, 0.8902, 0.0213], ["N", 0.8705, 0.765, 0.2918], ["O", 0.1572, 0.1605, 0.8827], ["Pr", 0.3909, 0.6984, 0.0499], ["O", 0.7921, 0.0379, 0.6584], ["N", 0.4633, 0.5963, 0.6675], ["N", 0.0682, 0.9664, 0.6817], ["O", 0.1247, 0.6089, 0.9834], ["Pr", 0.8196, 0.5606, 0.304]]}, "structure_after_r2scan": {"lattice_angstrom": [[12.149, -0.016, -0.017], [-0.016, 12.187, -0.172], [-0.017, -0.172, 11.789]], "sites_fractional": [["O", 0.3167, 0.6315, 0.2037], ["O", 0.4972, 0.79, 0.522], ["O", 0.6392, 0.2296, 0.5327], ["N", 0.8143, 0.4139, 0.6687], ["Ga", 0.5405, 0.9317, 0.4963], ["O", 0.8081, 0.7799, 0.7651], ["O", 0.2924, 0.7994, 0.3893], ["Ga", 0.7852, 0.0203, 0.5206], ["Pr", 0.6892, 0.177, 0.9957], ["Ga", 0.9701, 0.3385, 0.3801], ["N", 0.0665, 0.7743, 0.4843], ["Ga", 0.2844, 0.3009, 0.6955], ["Ga", 0.7029, 0.3033, 0.6514], ["Pr", 0.4951, 0.9874, 0.1654], ["Ga", 0.0038, 0.7396, 0.3435], ["O", 0.4774, 0.8021, 0.2297], ["Ga", 0.9862, 0.3958, 0.6458], ["Pr", 0.9493, 0.6989, 0.644], ["Ga", 0.378, 0.8737, 0.853], ["Ga", 0.7902, 0.8053, 0.4313], ["O", 0.4366, 0.0273, 0.4262], ["N", 0.6974, 0.8662, 0.1485], ["O", 0.8231, 0.1304, 0.4252], ["O", 0.8168, 0.5218, 0.1408], ["Ga", 0.5397, 0.307, 0.809], ["Ga", 0.465, 0.4636, 0.5826], ["O", 0.8674, 0.157, 0.0535], ["N", 0.8871, 0.9822, 0.239], ["O", 0.9846, 0.2168, 0.2776], ["N", 0.4903, 0.7798, 0.7986], ["O", 0.6443, 0.3377, 0.1585], ["Ga", 0.8504, 0.3683, 0.8214], ["O", 0.576, 0.6875, 0.0338], ["Pr", 0.4575, 0.1778, 0.562], ["Pr", 0.6779, 0.2451, 0.3437], ["O", 0.3053, 0.307, 0.0232], ["Pr", 0.6736, 0.5757, 0.6453], ["Ga", 0.1057, 0.3097, 0.8917], ["N", 0.3253, 0.0978, 0.1838], ["O", 0.0947, 0.6923, 0.2307], ["O", 0.5105, 0.3823, 0.9441], ["N", 0.6628, 0.2173, 0.7854], ["O", 0.6528, 0.096, 0.2189], ["N", 0.9937, 0.3386, 0.7932], ["Ga", 0.2367, 0.7597, 0.2535], ["Pr", 0.2274, 0.4129, 0.4274], ["O", 0.4708, 0.2308, 0.3491], ["Pr", 0.8981, 0.9393, 0.8121], ["N", 0.2625, 0.7522, 0.6527], ["N", 0.0967, 0.0676, 0.0999], ["Pr", 0.1645, 0.515, 0.1502], ["Pr", 0.6618, 0.8083, 0.9028], ["Ga", 0.1734, 0.0778, 0.7376], ["Pr", 0.3376, 0.1168, 0.9432], ["O", 0.2913, 0.3906, 0.2426], ["Pr", 0.2003, 0.6004, 0.7924], ["O", 0.4413, 0.9205, 0.9916], ["O", 0.8854, 0.8985, 0.5205], ["N", 0.0486, 0.3224, 0.5141], ["O", 0.0547, 0.0555, 0.4498], ["Ga", 0.2106, 0.991, 0.1549], ["Ga", 0.9457, 0.0853, 0.3407], ["O", 0.2775, 0.5907, 0.4544], ["Ga", 0.8541, 0.8389, 0.157], ["O", 0.5055, 0.1497, 0.0389], ["O", 0.3778, 0.5585, 0.9167], ["N", 0.2402, 0.8477, 0.1301], ["O", 0.8278, 0.3755, 0.3416], ["N", 0.2275, 0.1709, 0.6287], ["N", 0.2744, 0.9748, 0.8061], ["O", 0.0612, 0.7647, 0.7979], ["Pr", 0.6584, 0.5041, 0.0356], ["O", 0.5742, 0.3971, 0.6861], ["Ga", 0.3567, 0.406, 0.923], ["Ga", 0.7307, 0.9778, 0.2682], ["Ga", 0.6609, 0.0662, 0.7394], ["Pr", 0.8951, 0.3479, 0.1268], ["N", 0.6861, 0.9278, 0.4237], ["O", 0.6064, 0.6105, 0.2458], ["Ga", 0.1809, 0.8576, 0.74], ["Pr", 0.0939, 0.7805, 0.0039], ["O", 0.2257, 0.2027, 0.3834], ["Ga", 0.2178, 0.7271, 0.5026], ["O", 0.2664, 0.7679, 0.8944], ["Ga", 0.4206, 0.7421, 0.6516], ["O", 0.7885, 0.6727, 0.5107], ["O", 0.0736, 0.3522, 0.0421], ["O", 0.7789, 0.3643, 0.9548], ["Ga", 0.6105, 0.7463, 0.1783], ["Pr", 0.1599, 0.2365, 0.1814], ["O", 0.0532, 0.424, 0.2801], ["Ga", 0.1293, 0.184, 0.509], ["O", 0.6436, 0.5932, 0.8441], ["N", 0.3562, 0.3589, 0.569], ["Pr", 0.4457, 0.6593, 0.3704], ["O", 0.2356, 0.3954, 0.8177], ["O", 0.5551, 0.0174, 0.6336], ["Pr", 0.4522, 0.2991, 0.1609], ["O", 0.0461, 0.5405, 0.658], ["Ga", 0.4925, 0.6179, 0.8238], ["O", 0.6999, 0.9978, 0.8744], ["O", 0.4045, 0.2373, 0.7838], ["O", 0.5694, 0.5155, 0.4745], ["Ga", 0.0386, 0.9281, 0.5349], ["Ga", 0.3534, 0.1278, 0.3381], ["Ga", 0.9469, 0.0316, 0.0917], ["N", 0.9187, 0.8838, 0.0145], ["N", 0.8594, 0.7433, 0.2946], ["O", 0.1634, 0.1723, 0.8685], ["Pr", 0.3833, 0.7251, 0.0485], ["O", 0.7964, 0.0482, 0.671], ["N", 0.4603, 0.5924, 0.6701], ["N", 0.07, 0.9635, 0.6878], ["O", 0.1362, 0.5984, 0.9796], ["Pr", 0.7651, 0.5566, 0.3264]]}, "run_times": ["r²SCAN and HSE06 on the channel's crystal in our DFT code (4 atoms): 11 s on 16 vCPUs (Intel Xeon).", "melt, quench and vibrations of the glass with PET-MAD, 6 runs (115 atoms): 2,279 to 2,431 s each on 4 vCPUs (AMD EPYC).", "r²SCAN relaxation of the glass in our DFT code, 6 runs (115 atoms): 299 to 989 s each on 16 vCPUs (AMD EPYC, Intel Xeon).", "levels of the glass in our DFT code, once with HSE06 and twice with dielectric-dependent PBE0, 6 runs (115 atoms): 320 to 1,504 s each on 16 vCPUs (AMD EPYC, Intel Xeon).", "melt and quench of the insulator on the channel with PET-MAD, 10 runs (291 atoms): 969 to 2,216 s each on 16 vCPUs (AMD EPYC).", "r²SCAN relaxation of the stack in our DFT code, 10 runs (381 atoms): 494 to 2,334 s each on 16 vCPUs (AMD EPYC, Intel Xeon)."]}